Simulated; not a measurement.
{"formula": "GdRh2Si2", "space_group": "I4/mmm", "property": "sound speeds, the Debye temperature, and rough estimates of the thermal conductivity", "method": {"name": "Christoffel's equation for sound, starting from the crystal as relaxed in optB86b-vdW", "program": "VASP 6.6.1", "run_in": "optB86b-vdW", "by_quantity": ["Debye temperature, longitudinal speed of sound, transverse speed of sound: optB86b-vdW, from the elastic constants"], "in_general": "The elastic constants, from strained cells in the ground state's own method, give the speeds and the Debye temperature. Cahill's model gives the conductivity of a glass, and Slack's formula a rough one for the crystal, with no scattering calculated and the anharmonicity guessed from Poisson's ratio. In our test on 51 measured crystals, with r²SCAN's elastic constants, Slack's was typically off by a factor of 2.6, either way. The ground state's own program gives the stresses. Our own scripts fit the elastic constants to them, and apply the published formulas."}, "values": {"longitudinal_sound_speed_of_a_polycrystal_in_km/s": 5.75, "shear_sound_speed_of_a_polycrystal_in_km/s": 3.3, "Debye_mean_of_the_sound_speeds_in_km/s": 3.65, "highest_sound_speed_in_any_direction_in_km/s": 6.11, "lowest_sound_speed_in_any_direction_in_km/s": 2.87, "acoustic_impedance_of_a_polycrystal_in_MRayl": 48.7, "Debye_temperature_from_the_elastic_constants_in_K": 428, "least_lattice_thermal_conductivity_at_300_K_by_Cahill's_model_in_W/(m_K)": 0.94, "lattice_thermal_conductivity_at_300_K_by_Slack's_formula_in_W/(m_K)": null}, "structure": {"cell": {"a": 4.051, "c": 10.01}, "sites": [["Gd", "2a", 0, 0, 0], ["Rh", "4d", 0, 0.5, 0.25], ["Si", "4e", 0, 0, 0.3777]], "relaxed_in": "optB86b-vdW", "starting_structure": "a calculated one from the Materials Project"}, "notes_on_the_results": {"notes": ["Sound, from the elastic constants by VASP's optB86b-vdW: in a polycrystal 5.75 km/s lengthwise and 3.30 in shear, from a bulk modulus of 157 GPa, a shear modulus of 92.4 GPa and a density of 8.48 g/cm³. Its acoustic impedance is 48.7 MRayl.", "The three waves' speeds in km/s are 5.53, 3.87 and 3.35 along a; 5.53, 3.35 and 3.35 along c. Over all directions they range from 2.87 to 6.11.", "Debye temperature: 428 K, from a mean speed of 3.65 km/s, which is over the single crystal's directions and weights the slowest waves most.", "Cahill's model gives 0.94 W/(m K) at 300 K for the conductivity that its lattice would have as a glass, which is roughly the least that it could have.", "In optB86b-vdW it is a metal, whose electrons carry and scatter heat, so Slack's estimate is left out."]}, "run_times": {"this_calculation": ["The learned potential PET-OMat, finite-difference Hessian to precondition DFT's relaxation, 5 runs (10 atoms): 10 to 12 s each on 4 vCPUs (AMD EPYC), summing to 54 s.", "VASP, optB86b-vdW relaxation in a fixed cell for the elastic constants, 5 runs (10 atoms, 1,176 k-points, spin-polarised): from 13 min (2 steps) to 84 min (3 steps) on 16 vCPUs, summing to 3.9 h.", "Together these used 63 vCPU-hours."]}}